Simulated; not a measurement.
{"title": "First ligand exchange, on hydroxylated bixbyite In₂O₃(111), with 3.4 bridging OH per nm²: MoO₂Cl₂ binds at O–H and loses Cl as HCl", "sort": "first ligand exchange", "process": "Steps of this sort occur in a precursor's half-cycle of atomic layer deposition. These molecules and this surface are one of many combinations that were calculated for comparison, and need not be a working process.", "equation": "O–H* + MoO₂Cl₂ → O–MoO₂Cl* + HCl", "notation": "A star marks what is bound to the surface.", "surface": "hydroxylated bixbyite In₂O₃(111), with 3.4 bridging OH per nm²", "molecules": ["MoO₂Cl₂, dichlorodioxomolybdenum", "HCl, hydrogen chloride"], "series": [{"series": "on several surfaces: MoO₂Cl₂ binds at X–H and loses Cl as HCl", "what_changes": "the surface", "here": "hydroxylated bixbyite In₂O₃(111), with 3.4 bridging OH per nm²"}], "method": {"slab": "The slab was cut from the bulk crystal, with 3 trilayers, of which the lowest is held. Water was split on it, at places that were sought with the learned potential PET-MAD and ranked in r²SCAN+rVV10. Its back has the same ending, which is held too. The cell has r²SCAN+rVV10's own lattice constants. For this record DFT relaxed all but the 49 held atoms of the slab's 138 (In₄₈H₁₂O₇₈), in a periodic cell of 14.32 by 14.32 Å at 120° (1.78 nm²) that is 27.5 Å high.", "dft": "Plane-wave PAW DFT in our DFT code, with a cutoff of 540 eV (around which the plane waves fade out), the Γ point alone, Gaussian smearing of 0.01 eV and a dipole correction. Each gas is one molecule in a box, at the same cutoff. Structures were converged on r²SCAN+rVV10's own forces, to 0.03 eV/Å unless a doubt says otherwise, by our optimiser, in which a learned potential only chooses the next point. Each energy is then a single point with a search for lower electronic states, magnetic ones included. The values in HSE06-D3(BJ), rev-vdW-DF2, RPBE and ωB97M-V are such single points on r²SCAN+rVV10's structures, and not those methods' own minima or saddles. RPBE has no dispersion term, so can put a state that dispersion binds, as it does a large adsorbed molecule, far too high.", "search": "Paths were searched with the potential PET-MAD (PET-MAD-S 1.6, learned from r²SCAN without spin), with D3(BJ) added. From 28 choices of reacting atoms it relaxed 220 poses with the bonds half made, tried to climb from 41 of them to saddles, and drove the bonds from 20 other starts, and found 13 paths, repeats included. The choices were of these sorts: at an OH bonded to two In, with that group's own hydrogen; at an OH bonded to three In, with that group's own hydrogen; at an OH bonded to three In, with the proton of a neighbour, an OH bonded to three In; at an OH bonded to three In, with the proton of a neighbour, an OH bonded to two In; at an OH bonded to two In, with the proton of a neighbour, an OH bonded to three In; at an O atom bonded to three In, with the proton of a neighbour, an OH bonded to two In; at an OH bonded to two In, with that group's own hydrogen, from a start that also touches an O atom bonded to four In; at an OH bonded to three In, with that group's own hydrogen, from a start that also touches an OH bonded to three In; and 2 more. A second learned potential made 169 further searches for saddles and relaxed 200 poses of the adsorbed gas. 8 of the lowest paths were then tried in DFT. The record gives one that runs downhill from the gas if there is one, and otherwise the lowest, preferring those without side reactions. Each saddle has a negative curvature in DFT, and was followed down on both sides. A lower path, or another reaction altogether, may exist. Any barrier between the gas and the path's start wasn't searched for in DFT.", "zero_point_terms": "They are harmonic, from the vibrations of 9 atoms at and around the reacting bonds, with all the others held. Each is for r²SCAN+rVV10's own states, and needn't suit a method whose value is between others.", "warnings": "The optimiser's points go through the program's interface for dynamics, which can warn of a trajectory's energy whenever the search jumps to an unrelated structure. A real change of electronic state at a given structure shows against its single point, and is then listed as a doubt."}, "known_errors": ["This sort of step missed our check against measurements. Against 4 measured apparent activation energies, of silanes with silica's OH and of water with Al–CH₃, with zero-point terms added, r²SCAN+rVV10 was off by 0.27 eV on average (31% of their mean size), and too low in 2. On the same structures the error was 0.26 eV (30%) in HSE06-D3(BJ), 0.28 eV (33%) in rev-vdW-DF2, 0.48 eV (56%) in RPBE. Of 5 differences over 0.3 eV between those cases, r²SCAN+rVV10 had the right sign in 3, and was off by 0.45 eV (55%) on average. One reference was measured in supercritical CO₂, and one is our slope through two measured rates. No barrier of a metal precursor, or on a nitride, was checked. As a rough test of energies, one molecule's ligand exchanges in r²SCAN+rVV10 released this share of a whole cycle's measured heat, which includes the film's condensation: 72% for Al₂O₃.", "In 97 random steps of this kind, searched with one potential, a second search with twice the tries found a path more than 0.1 eV lower, or one with no barrier, in 16, where barriers averaged 0.9 eV. Three slower ones hadn't ended, and neither search can find a mechanism that wasn't among its routes.", "On our structures, mostly of non-metals, VASP's single points repeated 133 of r²SCAN+rVV10's barriers to 0.008 eV on average (1% of their mean size), and 159 reaction energies to 0.012 eV (1%). A finer k-mesh moved such values by under 0.01 eV on average (under 1%), and by 0.17 eV at most.", "Energies are electronic ones, extrapolated to no smearing, with no zero-point, thermal or entropy terms and no spin–orbit coupling. They hold for this slab and coverage, and the slab's size wasn't varied for this case."], "reacting_bonds": {"site_and_mechanism": "at an OH bonded to two In, with that group's own hydrogen", "bonds_to_form": ["H138–Cl142", "Mo139–O130"], "bonds_to_break": ["O130–H138"], "bonds_free_to_break_or_stay": ["Mo139–Cl142"]}, "outcome": "One saddle was found on the path. The path's largest rise is from the adsorbed complex to the products apart.", "values": [{"quantity": "barrier", "definition": "The energy of the saddle less that of the adsorbed complex. The path itself starts 0.15 eV above the latter, and no barrier between those two was calculated.", "eV": {"r²SCAN+rVV10": 0.75, "HSE06-D3(BJ)": 0.72, "rev-vdW-DF2": 0.66, "RPBE": 0.73, "ωB97M-V": 0.78}, "agreement": "The slab's 4 methods with dispersion span 0.12 eV, or 16% of r²SCAN+rVV10's value.", "zero_point_term_to_add_eV": {"r²SCAN+rVV10": -0.14}}, {"quantity": "saddle's energy from the gas"}, {"quantity": "reverse barrier", "definition": "The energy of the saddle less that of the path's end.", "eV": {"r²SCAN+rVV10": 0.15, "HSE06-D3(BJ)": 0.21, "rev-vdW-DF2": 0.19, "RPBE": 0.37, "ωB97M-V": 0.26}, "agreement": "The slab's 4 methods with dispersion span 0.11 eV, or 73% of r²SCAN+rVV10's value.", "zero_point_term_to_add_eV": {"r²SCAN+rVV10": -0.04}}, {"quantity": "largest rise", "definition": "Each method's own largest rise from one state to a later one, between the reactants and the products, among the states that it calculated. In r²SCAN+rVV10 it's from the adsorbed complex to the products apart.", "eV": {"r²SCAN+rVV10": 0.97, "HSE06-D3(BJ)": 0.85, "rev-vdW-DF2": 0.74, "RPBE": 0.73, "ωB97M-V": 0.83}, "agreement": "The slab's 4 methods with dispersion span 0.23 eV, or 24% of r²SCAN+rVV10's value.", "zero_point_term_to_add_eV": {"r²SCAN+rVV10": -0.16}}, {"quantity": "adsorption energy", "definition": "The energy of the adsorbed complex less that of the reactants apart. It's negative where the gas binds. The value includes a change of the surface's own, in which In115–O130 parted. Only places near the reacting sites were searched.", "eV": {"r²SCAN+rVV10": -2.05, "HSE06-D3(BJ)": -2.14, "rev-vdW-DF2": -1.58, "RPBE": -0.47, "ωB97M-V": -1.92}, "agreement": "The slab's 4 methods with dispersion agree on the sign, and span 0.56 eV, or 27% of r²SCAN+rVV10's value. RPBE, without dispersion, has the same sign as r²SCAN+rVV10.", "zero_point_term_to_add_eV": {"r²SCAN+rVV10": 0.06}}, {"quantity": "reaction energy", "definition": "The energy of the products apart less that of the reactants apart. It's negative where the step releases energy. The surface after was relaxed from this path's end, and may not be in its lowest form.", "eV": {"r²SCAN+rVV10": -1.08, "HSE06-D3(BJ)": -1.29, "rev-vdW-DF2": -0.84, "RPBE": -0.28, "ωB97M-V": -1.09}, "agreement": "The slab's 4 methods with dispersion agree on the sign, and span 0.45 eV, or 42% of r²SCAN+rVV10's value. RPBE, without dispersion, has the same sign as r²SCAN+rVV10.", "zero_point_term_to_add_eV": {"r²SCAN+rVV10": -0.1}}, {"quantity": "reaction energy to the lowest product found", "definition": "The same equation's energy, to the lowest product of a separate search over sites and conformers, which a learned potential proposed and DFT relaxed. No path to that product was calculated. This case's series take this value. Its route or site, before it relaxed: at an OH bonded to two In, with that group's own hydrogen. In it O130 is bonded to Mo139 and In109; Mo139 is bonded to O130, O140, O141 and Cl142.", "eV": {"r²SCAN+rVV10": -1.32, "HSE06-D3(BJ)": -1.44, "rev-vdW-DF2": -0.96, "RPBE": -0.26, "ωB97M-V": -1.28}, "agreement": "The slab's 4 methods with dispersion agree on the sign, and span 0.48 eV, or 36% of r²SCAN+rVV10's value. RPBE, without dispersion, has the same sign as r²SCAN+rVV10."}, {"quantity": "reaction energy before anything leaves", "definition": "The energy of the path's end less that of the reactants apart.", "eV": {"r²SCAN+rVV10": -1.45, "HSE06-D3(BJ)": -1.63, "rev-vdW-DF2": -1.11, "RPBE": -0.11, "ωB97M-V": -1.4}, "agreement": "The slab's 4 methods with dispersion agree on the sign, and span 0.52 eV, or 36% of r²SCAN+rVV10's value. RPBE, without dispersion, has the same sign as r²SCAN+rVV10.", "zero_point_term_to_add_eV": {"r²SCAN+rVV10": -0.04}}, {"quantity": "desorption energy of what leaves", "definition": "The energy of the products apart less that of the path's end. It includes the surface's relaxation afterwards, and no barrier to it was searched for.", "eV": {"r²SCAN+rVV10": 0.37, "HSE06-D3(BJ)": 0.34, "rev-vdW-DF2": 0.27, "RPBE": -0.18, "ωB97M-V": 0.31}, "agreement": "The slab's 4 methods with dispersion agree on the sign, and span 0.10 eV, or 27% of r²SCAN+rVV10's value. RPBE, without dispersion, has the opposite sign to r²SCAN+rVV10.", "zero_point_term_to_add_eV": {"r²SCAN+rVV10": -0.05}}], "rate_constants": {"about": "log₁₀ of rates in s⁻¹ over one saddle at one site, by harmonic transition-state theory. Each takes its method's energies, and r²SCAN+rVV10's quantum vibrations of the atoms that the zero-point terms cover, with those under 50 cm⁻¹ raised to that. The spread is that of the methods with dispersion. It isn't the whole error, since tunnelling, other paths, anharmonic motion and the other atoms' entropy are left out. None is given where a barrier is too low for the theory, or from a molecule that the method binds by under 3kT. They haven't been checked against measurements, and aren't rates of growth or etching.", "tables": [{"of": "From the adsorbed complex over the saddle. The molecule can desorb instead, so this doesn't rank gases by how readily they react. The products lie above this saddle, so the whole step can be far slower.", "rates": [{"celsius": 100, "log10_per_second": {"r²SCAN+rVV10": 4.6, "HSE06-D3(BJ)": 5.0, "rev-vdW-DF2": 5.7, "RPBE": 4.9, "ωB97M-V": 4.1}, "spread_in_decades": 1.6}, {"celsius": 200, "log10_per_second": {"r²SCAN+rVV10": 6.3, "HSE06-D3(BJ)": 6.7, "rev-vdW-DF2": 7.3, "RPBE": 6.6, "ωB97M-V": 6.0}, "spread_in_decades": 1.3}, {"celsius": 300, "log10_per_second": {"r²SCAN+rVV10": 7.5, "HSE06-D3(BJ)": 7.8, "rev-vdW-DF2": 8.3, "RPBE": 7.7, "ωB97M-V": 7.2}, "spread_in_decades": 1.1}, {"celsius": 400, "log10_per_second": {"r²SCAN+rVV10": 8.3, "HSE06-D3(BJ)": 8.5, "rev-vdW-DF2": 8.9, "RPBE": 8.5, "ωB97M-V": 8.1}, "spread_in_decades": 0.8}]}, {"of": "Backwards from the path's end over the saddle. The molecule can desorb instead, so this doesn't rank gases by how readily they react.", "rates": [{"celsius": 100, "log10_per_second": {"r²SCAN+rVV10": 10.6, "HSE06-D3(BJ)": 9.8, "rev-vdW-DF2": 10.0, "RPBE": null, "ωB97M-V": 9.1}, "spread_in_decades": 1.5}, {"celsius": 200, "log10_per_second": {"r²SCAN+rVV10": 10.9, "HSE06-D3(BJ)": 10.2, "rev-vdW-DF2": 10.4, "RPBE": null, "ωB97M-V": 9.7}, "spread_in_decades": 1.2}, {"celsius": 300, "log10_per_second": {"r²SCAN+rVV10": 11.1, "HSE06-D3(BJ)": 10.5, "rev-vdW-DF2": 10.7, "RPBE": null, "ωB97M-V": 10.1}, "spread_in_decades": 1.0}, {"celsius": 400, "log10_per_second": {"r²SCAN+rVV10": 11.2, "HSE06-D3(BJ)": 10.7, "rev-vdW-DF2": 10.9, "RPBE": null, "ωB97M-V": 10.4}, "spread_in_decades": 0.8}]}]}, "states": {"about": "All of these are r²SCAN+rVV10's, unless a key names another method. An atom's number is its place in the cell, and a bonded neighbour is any atom within about 1.3 times the sum of the covalent radii, which at a saddle can be a mere contact. Energies count from the surface before the step, with any arriving gas far away. An imaginary wavenumber is from DFT's curvature along a direction that the optimiser's model gave, so its size is a lower limit. Stiff vibrations are the harmonic ones above 1300 cm⁻¹, of the atoms around the reacting bonds alone. A slab's gap and edges are those of the whole thin slab at its k-points, surface states and underside included, so they aren't the material's own. Where a molecule has no bound empty level, its LUMO is a state of its box. The dipole is the whole cell's, and is positive where its positive end is on top.", "in_order": [{"state": "the surface before the step", "is": "a minimum", "lengths_Å": {"O130–H138": 0.96}, "stiff_vibrations_per_cm": [3833], "bonded_neighbours_Å": {"O130": "H138 0.96, In115 2.25, In109 2.29", "H138": "O130 0.96"}, "bader_charges_e": {"O130": -1.25, "H138": 0.55}, "gap_eV": {"r²SCAN+rVV10": 1.77, "HSE06-D3(BJ)": 2.74}, "band_edges_from_the_vacuum_eV": {"r²SCAN+rVV10": {"highest_filled": -5.77, "lowest_empty": -4.0}, "HSE06-D3(BJ)": {"highest_filled": -6.43, "lowest_empty": -3.69}}, "dipole_e_Å": 0.02}, {"state": "the arriving gas", "is": "a molecule of MoO₂Cl₂", "lengths_Å": {"Mo139–Cl142": 2.25}, "bonded_neighbours_Å": {"Mo139": "O140 1.68, O141 1.68, Cl143 2.25, Cl142 2.25", "Cl142": "Mo139 2.25"}, "bader_charges_e": {"Mo139": 2.46, "Cl142": -0.48}, "homo_lumo_gap_eV": {"r²SCAN+rVV10": 4.18, "HSE06-D3(BJ)": 5.28}}, {"state": "the adsorbed complex", "is": "a minimum off the path, the lowest that was found with the gas whole, which may lie at another site", "energy_eV": -2.05, "lengths_Å": {"Mo139–Cl142": 2.31, "Mo139–O130": 1.99, "O141–In115": 2.26}, "stiff_vibrations_per_cm": [3747], "bonded_neighbours_Å": {"In115": "O95 2.10, O96 2.13, O124 2.16, O92 2.17, O141 2.26, O128 2.31", "O130": "H138 0.97, Mo139 1.99, In109 2.26", "Mo139": "O140 1.71, O141 1.73, O130 1.99, Cl142 2.31, Cl143 2.34", "O141": "Mo139 1.73, In115 2.26", "Cl142": "Mo139 2.31"}, "bader_charges_e": {"In115": 1.97, "O130": -1.17, "Mo139": 2.61, "O141": -0.92, "Cl142": -0.53, "sum over the atoms from the gas": -0.26}, "gap_eV": {"r²SCAN+rVV10": 1.61, "HSE06-D3(BJ)": 2.6}, "dipole_e_Å": -0.63, "other_bonds_since_the_reactants": "In104–O140 and In115–O141 formed, and In115–O130 parted"}, {"state": "the path's start", "is": "a minimum", "energy_eV": -1.9, "lengths_Å": {"H138–Cl142": 2.58, "Mo139–O130": 2.02, "O130–H138": 0.97, "Mo139–Cl142": 2.44}, "other_bonds_since_the_reactants": "In104–O140 and In109–Cl142 formed, and In109–O130 parted"}, {"state": "the saddle", "is": "a saddle", "energy_eV": -1.3, "lengths_Å": {"H138–Cl142": 1.42, "Mo139–O130": 1.81, "O130–H138": 1.38, "Mo139–Cl142": 3.5}, "angles_deg": {"O130–H138–Cl142": 166, "Mo139–Cl142–H138": 36, "H138–O130–Mo139": 102, "Cl142–Mo139–O130": 52}, "imaginary_wavenumber_per_cm": 96, "stiff_vibrations_per_cm": [1349], "bonded_neighbours_Å": {"O130": "Mo139 1.81, In115 2.38", "H138": "Cl142 1.42", "Mo139": "O141 1.68, O140 1.73, O130 1.81, Cl143 2.27", "Cl142": "H138 1.42, In109 2.73"}, "bader_charges_e": {"O130": -1.08, "H138": 0.47, "Mo139": 2.57, "Cl142": -0.5}, "gap_eV": {"r²SCAN+rVV10": 1.78, "HSE06-D3(BJ)": 2.76}, "dipole_e_Å": -0.54, "other_bonds_since_the_reactants": "In104–O140 and In109–Cl142 formed, and In109–O130 parted"}, {"state": "the path's end", "is": "a minimum", "energy_eV": -1.45, "lengths_Å": {"H138–Cl142": 1.31, "Mo139–O130": 1.75, "O130–H138": 3.06, "Mo139–Cl142": 3.75}, "stiff_vibrations_per_cm": [2585], "bonded_neighbours_Å": {"O130": "Mo139 1.75, In115 2.26", "H138": "Cl142 1.31", "Mo139": "O141 1.71, O140 1.74, O130 1.75, Cl143 2.28", "Cl142": "H138 1.31"}, "bader_charges_e": {"O130": -1.01, "H138": 0.37, "Mo139": 2.58, "Cl142": -0.38}, "gap_eV": {"r²SCAN+rVV10": 1.78, "HSE06-D3(BJ)": 2.75}, "dipole_e_Å": -0.52, "other_bonds_since_the_reactants": "In104–O140 formed, and In109–O130 parted"}, {"state": "the surface after the step", "is": "a minimum", "lengths_Å": {"Mo139–O130": 1.76}, "bonded_neighbours_Å": {"O130": "Mo139 1.76, In115 2.24", "Mo139": "O141 1.69, O140 1.75, O130 1.76, Cl143 2.29"}, "bader_charges_e": {"O130": -1.03, "Mo139": 2.58}, "gap_eV": {"r²SCAN+rVV10": 1.76, "HSE06-D3(BJ)": 2.74}, "band_edges_from_the_vacuum_eV": {"r²SCAN+rVV10": {"highest_filled": -6.36, "lowest_empty": -4.59}, "HSE06-D3(BJ)": {"highest_filled": -7.03, "lowest_empty": -4.3}}, "dipole_e_Å": -0.59, "other_bonds_since_the_reactants": "In104–O140 formed, and In109–O130 parted"}, {"state": "the leaving gas", "is": "a molecule of HCl", "lengths_Å": {"H138–Cl142": 1.28}, "stiff_vibrations_per_cm": [2972], "bonded_neighbours_Å": {"H138": "Cl142 1.28", "Cl142": "H138 1.28"}, "bader_charges_e": {"H138": 0.29, "Cl142": -0.29}, "homo_lumo_gap_eV": {"r²SCAN+rVV10": 7.77, "HSE06-D3(BJ)": 8.29}}]}, "structures": {"about": "Positions in Å of the reacting groups and the atoms that hold them, with the vacuum along +z. The slab is periodic in its plane, so two bonded atoms may be printed a cell apart. The minima and saddles are r²SCAN+rVV10's.", "the path's start": "In104 2.08 9.08 14.00; In109 -0.03 12.47 14.27; In115 3.84 12.61 14.38; O130 3.24 12.23 16.58; H138 2.83 13.09 16.78; Mo139 2.28 10.63 17.36; O140 1.69 9.43 16.28; O141 1.67 10.37 18.90; Cl142 0.43 12.16 16.94; Cl143 4.43 9.82 17.72", "the saddle": "In104 2.06 9.07 14.01; In109 -0.05 12.49 14.28; In115 3.81 12.59 14.43; O130 3.00 11.68 16.48; H138 1.80 12.30 16.76; Mo139 2.81 10.07 17.28; O140 1.73 9.12 16.31; O141 2.07 10.30 18.76; Cl142 0.44 12.62 16.97; Cl143 4.83 9.12 17.69", "the path's end": "In104 2.07 9.08 14.02; In109 -0.05 12.49 14.23; In115 3.80 12.60 14.41; O130 2.92 11.83 16.35; H138 0.45 12.11 18.12; Mo139 2.56 10.39 17.26; O140 1.66 9.30 16.25; O141 1.59 10.81 18.60; Cl142 -0.10 13.02 17.35; Cl143 4.53 9.47 17.97"}, "run_times": ["search for the step's paths with the learned potential PET-MAD and D3(BJ) (143 atoms): 5,150 s on 16 vCPUs (AMD EPYC).", "first guesses at the step's saddles with the learned potential PET-MAD and D3(BJ) (143 atoms): 378 s on 16 vCPUs (Intel Xeon).", "searches for saddles and their ends with a learned potential, and not DFT, 3 runs (143 atoms): 31 to 395 s each on one shared H100.", "turning groups about their bonds, with no energies: 4 s on 4 vCPUs (AMD EPYC).", "relaxations with a learned potential, and not DFT, 2 runs (141 to 143 atoms): 36 to 44 s each on one shared H100.", "checks of the proposed structures with the learned potential PET-MAD and D3(BJ), 2 runs (143 atoms): 34 to 734 s each on 8 vCPUs (AMD EPYC).", "r²SCAN+rVV10 relaxation in our DFT code, with the learned potential PET-MAD choosing the steps, 10 runs (138 to 143 atoms): 72 to 725 s each on 16 vCPUs (AMD EPYC).", "r²SCAN+rVV10 single point in our DFT code, with a search for lower electronic states, 13 runs (138 to 143 atoms): 74 to 260 s each on 16 vCPUs (AMD EPYC).", "r²SCAN+rVV10 relaxation of a molecule in our DFT code, with the learned potential PET-MAD choosing the steps, 2 runs (2 to 5 atoms): 12 to 17 s each on 8 vCPUs (AMD EPYC).", "r²SCAN+rVV10 single point of a molecule in our DFT code, with a search for lower electronic states, 2 runs (2 to 5 atoms): 18 to 25 s each on 8 vCPUs (AMD EPYC).", "r²SCAN+rVV10 search for saddles and their ends in our DFT code, with the learned potential PET-MAD choosing the steps (143 atoms): 3,150 s on 16 vCPUs (AMD EPYC).", "search for the lowest product with the learned potential PET-MAD and D3(BJ) (143 atoms): 551 s on 16 vCPUs (AMD EPYC).", "rev-vdW-DF2 single point in our DFT code, with a search for lower electronic states, 2 runs (138 to 141 atoms): 65 to 68 s each on 16 vCPUs (AMD EPYC).", "RPBE single point in our DFT code, with a search for lower electronic states, 2 runs (138 to 141 atoms): 53 to 83 s each on 16 vCPUs (AMD EPYC).", "HSE06-D3(BJ) single point in our DFT code, with a search for lower electronic states, 2 runs (138 to 141 atoms): 20 s each on one H200.", "ωB97M-V single point in our DFT code, with a search for lower electronic states, 2 runs (138 to 141 atoms): 40 to 47 s each on one H200.", "rev-vdW-DF2 single point of a molecule in our DFT code, with a search for lower electronic states, 2 runs (2 to 5 atoms): 18 to 19 s each on 8 vCPUs (AMD EPYC).", "RPBE single point of a molecule in our DFT code, with a search for lower electronic states, 2 runs (2 to 5 atoms): 9 to 11 s each on 8 vCPUs (AMD EPYC).", "HSE06-D3(BJ) single point of a molecule in our DFT code, with a search for lower electronic states, 2 runs (2 to 5 atoms): 19 to 21 s each on 8 vCPUs (AMD EPYC).", "ωB97M-V single point of a molecule in our DFT code, with a search for lower electronic states, 2 runs (2 to 5 atoms): 39 to 57 s each on 8 vCPUs (AMD EPYC).", "rev-vdW-DF2 single points on 4 structures in our DFT code, with a search for lower electronic states (143 atoms): 475 s on 16 vCPUs (AMD EPYC).", "RPBE single points on 4 structures in our DFT code, with a search for lower electronic states (143 atoms): 295 s on 16 vCPUs (AMD EPYC).", "HSE06-D3(BJ) single points on 4 structures in our DFT code, with a search for lower electronic states (143 atoms): 86 s on one H200.", "ωB97M-V single points on 4 structures in our DFT code, with a search for lower electronic states (143 atoms): 146 s on one H200.", "r²SCAN+rVV10 force constants by finite differences in our DFT code, 5 runs (138 to 143 atoms): 407 to 972 s each on 16 vCPUs (AMD EPYC).", "r²SCAN+rVV10 force constants by finite differences in our DFT code, 2 runs (2 to 5 atoms): 44 to 70 s each on 8 vCPUs (AMD EPYC)."]}